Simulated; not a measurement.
{"formula": "Fe6Ga2B", "space_group": "P-62m", "property": "surface energy and work function", "of": {"face": "(0 0 0 1)", "terminations": ["Fe3Ga2, with Fe3B at 1.46 Å beneath it as cut", "Fe3B, with Fe3Ga2 at 1.46 Å beneath it as cut"]}, "method": {"name": "r²SCAN on a slab", "program": "dft", "known_error": "In our r²SCAN tests on four faces of Fe and Ni, work functions were 0.25 to 1.0 eV too low, and Fe's mean surface energy matched measurement; other magnets' are untested."}, "notes": ["The slab was started in the crystal's magnetic order, and no other was tried at the face.", "The surface stress is rough: in our test on one face of a metal, it went from 0.8 to 1.9 N/m with the mesh and the thickness.", "The moments are sizes, for each element's outermost atoms, however deep those lie. Each is within a sphere whose radius is about 0.4 of its atom's shortest bond, so a change in that bond at the face changes the value by that alone.", "The cut breaks 41.9 Fe–Fe (2.51 to 2.96 Å), 16.7 Fe–Ga (2.53 Å), 8.4 Fe–B (2.12 Å) and 5.6 Ga–Ga (2.91 Å) bonds per nm², for the two new faces together.", "The slab's two sides differ, so its energy and stress are their means, and any pair of numbers is in the order of the terminations.", "The slab is bare and stoichiometric. A learned potential (PET-OMat) chose its cut and starting positions, from which r²SCAN relaxed it, with its middle held. A reconstruction may have been missed, and no other thickness was tried.", "The remaining notes are on the crystal's structure and ground state.", "r²SCAN puts the magnetic metals Cr, Fe and Co too low in energy beside many of their compounds, so one that has been made can seem unstable, most of all where that element is among its competing phases.", "r²SCAN can give a metal moments that are too large, or that the real one lacks, and can choose the wrong order."], "structure": {"cell": {"a": 6.432, "c": 2.912}, "sites": [["Fe", "3f", 0.2397, 0, 0], ["Fe", "3g", 0.6399, 0, 0.5], ["Ga", "2c", "1/3", "2/3", 0], ["B", "1b", 0, 0, 0.5]], "relaxed_in": "r²SCAN", "starting_structure": "a calculated one from the Alexandria database", "slab": {"atoms": 36, "thickness_A": 11.6, "surface_cell": {"a": 6.43, "b": 6.43, "gamma": 120.0}}}, "values": {"mean_surface_energy_J_per_m2": 2.22, "work_function_eV": [4.2, 3.66], "mean_tensile_surface_stress_averaged_over_directions_N_per_m": 0.9, "outer_atoms_move_out_from_slab_middle_A": [{"Fe": -0.24, "Ga": 0.16}, {"Fe": -0.08, "B": -0.07}], "moment_within_spheres_of_topmost_atoms_μB": [{"Fe": 2.61}, {"Fe": 2.84}], "their_moment_within_spheres_in_the_crystal_μB": [{"Fe": 2.49}, {"Fe": 2.7}]}, "ground_state": {"method": "r²SCAN", "program": "dft", "energy_above_hull_meV_per_atom": 21, "magnetic_order": "ferromagnetic"}, "run_times": {"this_property": ["The learned potential PET-OMat, first guess at the structure, which DFT may not use (9 atoms): 8 s on 4 vCPUs (Intel Xeon).", "The learned potential PET-OMat, screening and relaxations of candidate slabs, 3 runs (at most 96 atoms): from 40 s (1 face) to 3.9 min (10 faces) on 16 vCPUs (AMD EPYC), summing to 6.2 min.", "r²SCAN relaxation in a fixed cell (18 atoms, 78 k-points, spin-polarised, cell with vacuum, 5 steps): 57 s on 16 vCPUs (AMD EPYC).", "r²SCAN relaxation in a fixed cell (36 atoms, 52 k-points, spin-polarised, cell with vacuum, 6 steps): 8 s on one H100 GPU.", "r²SCAN single point, 3 runs (spin-polarised): from 2.6 min (9 atoms, 1,995 k-points) to 5.8 min (18 atoms, 171 k-points, cell with vacuum) on 4 vCPUs, summing to 11 min.", "r²SCAN single point (36 atoms, 95 k-points, spin-polarised, cell with vacuum): 2.4 min on 16 vCPUs (Intel Xeon).", "r²SCAN relaxation in a fixed cell, 2 runs (36 atoms, spin-polarised, cell with vacuum, 5 steps): 79 s (36 k-points) and 85 s (52 k-points) on 16 vCPUs.", "r²SCAN single point, 3 runs (spin-polarised): from 15 s (9 atoms, 1,863 k-points) to 2.1 min (36 atoms, 81 k-points, cell with vacuum) on 16 vCPUs, summing to 3.7 min.", "Together these used 5.0 vCPU-hours and 8 s of an H100.", "These runs were for 4 cuts of its faces together."]}}